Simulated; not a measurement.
{"series": "Core levels of the products of the adsorption of the methylchlorosilanes on bare Si₀.₅Ge₀.₅(100), with buckled dimers (p(2×2))", "what_changes": "the number of Cl", "about": "These values are gathered from the members' own records, and the series may have further members that aren't given here. A pair of members is compared in the methods that have both. The methods disagree on it if two put it in opposite orders, each by more than any stated margin, and it's otherwise too close to tell if one is within that margin. Signs are counted likewise. A percentage is null where the mean size is within the margin. Agreement between methods doesn't show that they're right.", "quantities": [{"quantity": "Si 2p3/2 binding energy from the clean face's vacuum level, in eV", "methods_and_checks": ["Plane-wave PAW DFT in VASP 6.6.1, as the difference of total energies with and without a core hole, corrected on a surface for the hole's periodic images. Each functional takes the same structure, which r²SCAN+rVV10 in our DFT code relaxed, mostly from a learned potential's proposal. Each element's binding energies are tied to one measured line, so the functionals' agreement on their size shows little, and it's their changes between members that test them. The runs have a frozen core, and on our test molecules r²SCAN's 2p shifts of Al, Si, P and S were on average 6 to 7% larger than all-electron PySCF's, by up to 0.6 eV, and some metals' were off by as large a share or more. A small shift whose initial- and final-state parts nearly cancel can be off by a larger one. A member with unlike atoms of an element gives the sort that its note names. Unless the quantity names an element, that atom can be of another element from one member to the next, as the one that binds comes first. Outside metals each face has its own zero, its vacuum level, so a change of binding energy between faces includes that of their potentials, and spectra wouldn't show it as it stands. Members can differ in their site and coverage, and their own records have the known errors."], "members": [{"member": "SiMe3Cl", "note": "2p3/2 of Si in C3H9Si, bonded to 3 C, and to Ge of the surface; its sort is unchecked against measurements", "r²SCAN": 104.78, "HSE06": 104.77, "PBEsol": 104.76}, {"member": "SiCl4", "note": "2p3/2 of Si in Cl3Si, bonded to 3 Cl, and to Ge of the surface; its sort is unchecked against measurements", "r²SCAN": 107.29, "HSE06": 107.35, "PBEsol": 107.08}], "agreement": {"margin": 0.1, "all methods": {"on_each_member's_sign": {"agree": 2, "disagree": 0}, "on_each_pair's_order": {"agree": 1, "disagree": 0}}, "HSE06 against r²SCAN": {"on_each_member's_sign": {"agree": 2, "disagree": 0}, "on_each_pair's_order": {"agree": 1, "disagree": 0}, "mean_difference": 0.025, "mean_absolute_difference_as_percent_of_the_mean_size": 0.0, "mean_absolute_difference_in_changes_between_members_as_percent_of_their_mean_size": 2.8}, "PBEsol against r²SCAN": {"on_each_member's_sign": {"agree": 2, "disagree": 0}, "on_each_pair's_order": {"agree": 1, "disagree": 0}, "mean_difference": -0.115, "mean_absolute_difference_as_percent_of_the_mean_size": 0.1, "mean_absolute_difference_in_changes_between_members_as_percent_of_their_mean_size": 7.6}}}, {"quantity": "shift of the named atom's line from the free molecule's, in eV", "methods_and_checks": ["Plane-wave PAW DFT in VASP 6.6.1, as the difference of total energies with and without a core hole, corrected on a surface for the hole's periodic images. Each functional takes the same structure, which r²SCAN+rVV10 in our DFT code relaxed, mostly from a learned potential's proposal. Each element's binding energies are tied to one measured line, so the functionals' agreement on their size shows little, and it's their changes between members that test them. The runs have a frozen core, and on our test molecules r²SCAN's 2p shifts of Al, Si, P and S were on average 6 to 7% larger than all-electron PySCF's, by up to 0.6 eV, and some metals' were off by as large a share or more. A small shift whose initial- and final-state parts nearly cancel can be off by a larger one. A member with unlike atoms of an element gives the sort that its note names. Unless the quantity names an element, that atom can be of another element from one member to the next, as the one that binds comes first. Outside metals each face has its own zero, its vacuum level, so a change of binding energy between faces includes that of their potentials, and spectra wouldn't show it as it stands. Members can differ in their site and coverage, and their own records have the known errors."], "members": [{"member": "SiMe3Cl", "note": "2p3/2 of Si in C3H9Si, bonded to 3 C, and to Ge of the surface; counted from free SiMe3Cl's Si bonded to 3 C and Cl; its sort is unchecked against measurements", "r²SCAN": -2.14, "HSE06": -2.18, "PBEsol": -2.13}, {"member": "SiCl4", "note": "2p3/2 of Si in Cl3Si, bonded to 3 Cl, and to Ge of the surface; counted from free SiCl4's Si bonded to 4 Cl; its sort is unchecked against measurements", "r²SCAN": -2.91, "HSE06": -2.93, "PBEsol": -2.91}], "agreement": {"margin": 0.1, "all methods": {"on_each_member's_sign": {"agree": 2, "disagree": 0}, "on_each_pair's_order": {"agree": 1, "disagree": 0}}, "HSE06 against r²SCAN": {"on_each_member's_sign": {"agree": 2, "disagree": 0}, "on_each_pair's_order": {"agree": 1, "disagree": 0}, "mean_difference": -0.03, "mean_absolute_difference_as_percent_of_the_mean_size": 1.2, "mean_absolute_difference_in_changes_between_members_as_percent_of_their_mean_size": 2.6}, "PBEsol against r²SCAN": {"on_each_member's_sign": {"agree": 2, "disagree": 0}, "on_each_pair's_order": {"agree": 1, "disagree": 0}, "mean_difference": 0.005, "mean_absolute_difference_as_percent_of_the_mean_size": 0.2, "mean_absolute_difference_in_changes_between_members_as_percent_of_their_mean_size": 1.3}}}, {"quantity": "Cl 2p3/2 binding energy from the clean face's vacuum level, in eV", "methods_and_checks": ["Plane-wave PAW DFT in VASP 6.6.1, as the difference of total energies with and without a core hole, corrected on a surface for the hole's periodic images. Each functional takes the same structure, which r²SCAN+rVV10 in our DFT code relaxed, mostly from a learned potential's proposal. Each element's binding energies are tied to one measured line, so the functionals' agreement on their size shows little, and it's their changes between members that test them. The runs have a frozen core, and on our test molecules r²SCAN's 2p shifts of Al, Si, P and S were on average 6 to 7% larger than all-electron PySCF's, by up to 0.6 eV, and some metals' were off by as large a share or more. A small shift whose initial- and final-state parts nearly cancel can be off by a larger one. A member with unlike atoms of an element gives the sort that its note names. Unless the quantity names an element, that atom can be of another element from one member to the next, as the one that binds comes first. Outside metals each face has its own zero, its vacuum level, so a change of binding energy between faces includes that of their potentials, and spectra wouldn't show it as it stands. Members can differ in their site and coverage, and their own records have the known errors."], "members": [{"member": "SiMe3Cl", "note": "2p3/2 of Cl, bonded to Si of the surface; its sort is unchecked against measurements", "r²SCAN": 203.91, "HSE06": 203.83, "PBEsol": 203.84}, {"member": "SiCl4", "note": "2p3/2 of Cl, bonded to Si of the surface; its sort is unchecked against measurements", "r²SCAN": 203.88, "HSE06": 203.81, "PBEsol": 203.81}], "agreement": {"margin": 0.1, "all methods": {"on_each_member's_sign": {"agree": 2, "disagree": 0}, "on_each_pair's_order": {"agree": 0, "disagree": 0, "too_close_to_tell": 1}}, "HSE06 against r²SCAN": {"on_each_member's_sign": {"agree": 2, "disagree": 0}, "on_each_pair's_order": {"agree": 0, "disagree": 0, "too_close_to_tell": 1}, "mean_difference": -0.075, "mean_absolute_difference_as_percent_of_the_mean_size": 0.0, "mean_absolute_difference_in_changes_between_members_as_percent_of_their_mean_size": null}, "PBEsol against r²SCAN": {"on_each_member's_sign": {"agree": 2, "disagree": 0}, "on_each_pair's_order": {"agree": 0, "disagree": 0, "too_close_to_tell": 1}, "mean_difference": -0.07, "mean_absolute_difference_as_percent_of_the_mean_size": 0.0, "mean_absolute_difference_in_changes_between_members_as_percent_of_their_mean_size": null}}}, {"quantity": "shift from the substrate's own line, of a surface atom that the species has changed, in eV", "methods_and_checks": ["Plane-wave PAW DFT in VASP 6.6.1, as the difference of total energies with and without a core hole, corrected on a surface for the hole's periodic images. Each functional takes the same structure, which r²SCAN+rVV10 in our DFT code relaxed, mostly from a learned potential's proposal. Each element's binding energies are tied to one measured line, so the functionals' agreement on their size shows little, and it's their changes between members that test them. The runs have a frozen core, and on our test molecules r²SCAN's 2p shifts of Al, Si, P and S were on average 6 to 7% larger than all-electron PySCF's, by up to 0.6 eV, and some metals' were off by as large a share or more. A small shift whose initial- and final-state parts nearly cancel can be off by a larger one. A member with unlike atoms of an element gives the sort that its note names. Unless the quantity names an element, that atom can be of another element from one member to the next, as the one that binds comes first. Outside metals each face has its own zero, its vacuum level, so a change of binding energy between faces includes that of their potentials, and spectra wouldn't show it as it stands. Members can differ in their site and coverage, and their own records have the known errors."], "members": [{"member": "SiMe3Cl", "note": "2p3/2 of surface Si bonded to Si and 2 Ge, and to Cl of the species; its sort is unchecked against measurements", "r²SCAN": 0.78, "HSE06": 0.8, "PBEsol": 0.71}, {"member": "SiCl4", "note": "3d5/2 of surface Ge bonded to 3 Si, and to Si of the species; its sort is unchecked against measurements", "r²SCAN": 0.2, "HSE06": 0.24, "PBEsol": 0.19}], "agreement": {"margin": 0.1, "all methods": {"on_each_member's_sign": {"agree": 2, "disagree": 0}, "on_each_pair's_order": {"agree": 1, "disagree": 0}}, "HSE06 against r²SCAN": {"on_each_member's_sign": {"agree": 2, "disagree": 0}, "on_each_pair's_order": {"agree": 1, "disagree": 0}, "mean_difference": 0.03, "mean_absolute_difference_as_percent_of_the_mean_size": 6.1, "mean_absolute_difference_in_changes_between_members_as_percent_of_their_mean_size": 3.4}, "PBEsol against r²SCAN": {"on_each_member's_sign": {"agree": 2, "disagree": 0}, "on_each_pair's_order": {"agree": 1, "disagree": 0}, "mean_difference": -0.04, "mean_absolute_difference_as_percent_of_the_mean_size": 8.2, "mean_absolute_difference_in_changes_between_members_as_percent_of_their_mean_size": 10.3}}}]}